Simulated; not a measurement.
{"formula": "KMnCl4", "space_group": "C2/c", "property": "magnetic ground state among collinear orders", "method": {"name": "r²SCAN+U+rVV10 (U = 1.7 eV on Mn)", "program": "dft", "known_error": "On oxides and halides with a U in our tests, it told rightly whether a magnet has a net moment or is an antiferromagnet in 158 of 184, missed measured ordered moments by 0.3 μB on average, and gave an order to 10 of 11 that really have none. Its competing phases and elements may have used any of our builds. Put on one zero, their energies agreed within 0.13 meV per atom in nine of ten, but about one magnetic run in fifty ended in another state."}, "notes": ["The moments are spins alone, and a site's is that within a sphere whose radius is about 0.4 of its atom's shortest bond.", "A label such as Cl1 counts that element's sites, in the structure's order.", "In our tests on five chlorides and bromides, the gap in r²SCAN with a U was up to 1.5 eV too narrow."], "caution": "Some of these results are doubtful; see the notes after them.", "structure": {"cell": {"a": 6.544, "b": 16.167, "c": 6.475, "beta": 89.34}, "sites": [["K", "4e", 0, 0.1766, 0.25], ["Mn", "4e", 0, 0.4424, 0.25], ["Cl", "8f", 0.2046, 0.4568, 0.597], ["Cl", "8f", 0.2271, 0.3424, 0.151]], "relaxed_in": "r²SCAN+U+rVV10 (U = 1.7 eV on Mn)", "starting_structure": "a calculated one from the Alexandria database"}, "values": {"magnetic_order": "antiferromagnetic", "kind_of_order_is_decided_in_this_method": true, "net_moment_μB_per_formula_unit": 0.0, "site_moments_μB": {"Mn": [3.75, -3.75], "Cl1": [0.07, -0.07], "Cl2": [0.04, -0.04]}, "list_of_orders": [{"order": "the ground state's order (spins opposed in all of the Mn–Mn pairs at 3.74 Å, none at 6.54 Å and none at 7.72 Å)", "energy_meV_per_magnetic_atom": -8.1}, {"order": "spins opposed in all of the Mn–Mn pairs at 3.74 Å, all at 6.54 Å and half at 7.72 Å", "energy_meV_per_magnetic_atom": -7.2}, {"order": "spins opposed in all of the Mn–Mn pairs at 3.74 Å, none at 6.54 Å and all at 7.72 Å", "energy_meV_per_magnetic_atom": -6.7}, {"order": "spins opposed in half of the Mn–Mn pairs at 3.74 Å, all at 6.54 Å and none at 7.72 Å", "energy_meV_per_magnetic_atom": -4.0}, {"order": "parallel spins", "energy_meV_per_magnetic_atom": 0}]}, "ground_state": {"method": "r²SCAN+U+rVV10", "program": "dft", "energy_above_hull_meV_per_atom": 52}, "notes_on_the_results": {"notes": ["By their coarse meshes of k-points, the list's energies can be several meV off.", "The crystal's relaxation moved far from the starting structure.", "Spins are opposed in all of the Mn–Mn pairs at 3.74 Å. The spins form (010) layers 1.9 to 6.2 Å apart, two up and two down.", "This is the lowest state found from 14 collinear starts. The list's distances and energies, per Mn, are from rougher runs with fewer k-points, on the structure relaxed from parallel spins. With the full k-points, and relaxed only where that promised a gain, this state lies 8.1 meV per Mn below parallel spins. Relaxing this order promised next to no gain, so its structure is the one to which the parallel start relaxed. The list leaves out further states, from −3.6 up.", "The electrons with a U may settle in several states, and this is the lowest that a search found in this cell."]}}